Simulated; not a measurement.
{"formula": "CsLiRu2O8", "space_group": "C2/m", "property": "magnetic ordering temperature, exchange couplings and magnons", "method": {"name": "r²SCAN linear response, with a classical Monte Carlo", "program": "The DFT code and UppASD 6.0.2"}, "notes": ["These values belong to the calculated collinear order, which may well not be the real one, and another order would have others.", "The spins are turned slightly, with all the electrons free to relax, and the energy is mapped on E = −Σ J e·e over pairs of unit vectors, so a positive J favours parallel spins.", "The Curie–Weiss temperature is much rougher than an ordering temperature, and can have the wrong sign where couplings compete.", "A coupling's neighbours are the number of such pairs that an atom of its first site has, on average.", "An element's sites are numbered as they come in the structure.", "The remaining notes are on the crystal's structure and ground state.", "Without a U, r²SCAN can turn an insulating oxide or halide with moments into a metal.", "r²SCAN can give a metal moments that are too large, or that the real one lacks, and can choose the wrong order."], "caution": "Some of these results are doubtful; see the notes after them.", "values": {"curie_temperature_K": 73, "mean_field_temperature_K": 127, "curie_weiss_temperature_K": 127, "model_keeps_the_order": true, "magnon_bandwidth_meV": 105, "spin_wave_stiffness_meV_Å2": 157, "exchange_stiffness_pJ_per_m": 0.6, "mean_spins_with_what_they_induce_μB": {"Ru": 1.0}, "chief_couplings": [{"pair": "Ru–Ru", "distance_Å": 3.96, "neighbours": 1, "J_meV": 14.6}, {"pair": "Ru–Ru", "distance_Å": 4.73, "neighbours": 2, "J_meV": 4.6}, {"pair": "Ru–Ru", "distance_Å": 5.19, "neighbours": 4, "J_meV": 1.5}, {"pair": "Ru–Ru", "distance_Å": 5.29, "neighbours": 1, "J_meV": 1.1}, {"pair": "Ru–Ru", "distance_Å": 5.85, "neighbours": 2, "J_meV": 1.5}, {"pair": "Ru–Ru", "distance_Å": 7.06, "neighbours": 2, "J_meV": -0.47}]}, "structure": {"cell": {"a": 8.579, "b": 5.845, "c": 8.46, "beta": 98.83}, "sites": [["Cs", "2a", 0, 0, 0], ["Li", "2c", 0, 0, 0.5], ["Ru", "4i", 0.391, 0, 0.6901], ["O", "4i", 0.2407, 0, 0.5316], ["O", "4i", 0.3293, 0, 0.8749], ["O", "8j", -0.0042, 0.2577, 0.3219]], "relaxed_in": "r²SCAN", "starting_structure": "a calculated one from the Alexandria database"}, "ground_state": {"method": "r²SCAN", "program": "dft", "energy_above_hull_meV_per_atom": 42, "magnetic_order": "ferromagnetic", "kind_of_order_is_decided_in_this_method": false}, "notes_on_the_results": {"notes": ["An oxide or a halide without a gap is often a false metal, whose couplings can be far from the real crystal's.", "In this calculation it is a metal. The moments on O2 (0.12 μB) and O3 (0.11 μB) count as induced, and not as spins. Induced moments are by Hirshfeld's partitioning.", "All of one atom's couplings add up to: Ru +32.8 meV. The model fades them out between 12 and 24 Å, and each sum is of the faded ones, though the chief couplings are given whole.", "In the model this order is stable against every small turn, so no spiral, canting or other order lies lower.", "Moments this small change their size as they turn, which the model leaves out, so the temperatures may be wrong by a factor of two or more.", "The magnons are from linear spin-wave theory without anisotropy. Their stiffness is the geometric mean of three principal values that run from 110 to 200 meV Å². The higher magnons would be broadened by the electrons' spin flips. The model holds these small moments at a fixed size, so its magnons may be far off.", "The response is on a k-mesh of 500 points, with a smearing of 0.1 eV.", "A metal's distant couplings converge slowly. In our test on 142 metals of up to 16 atoms, by the force theorem, a k-mesh 1.5 times as fine, with the couplings faded out by 36 Å, changed the mean-field temperature by a median 1%. It changed those stiffnesses and magnon speeds that we would give as values by a median 3%, and one in ten by over 14%, and it reversed the order's stability against small turns in 9 of the metals.", "The remaining notes are on the crystal's structure and ground state.", "The magnetic order is undecided, since the lowest states are too close to rank with confidence.", "The ground state leaves out spin–orbit coupling, which is strong on Ru, and can change or remove the moments, and with them the order and any gap."]}, "run_times": {"this_property": ["r²SCAN single point (12 atoms, 96 k-points, spin-polarised, light settings): 11 s on 4 vCPUs (AMD EPYC).", "r²SCAN single point with exchange couplings (12 atoms, 500 k-points, spin-polarised): 7.4 min on 8 vCPUs (Intel Xeon).", "UppASD, classical Heisenberg Monte Carlo temperature scan with the model's ground state and spin waves (2 spins and 542 couplings per cell, supercells of some thousands of spins): 1.7 min on 2 vCPUs (AMD EPYC).", "Together these used 63 vCPU-minutes."]}}